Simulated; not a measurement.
{"formula": "Ca2MnCl6", "space_group": "Pnnm", "property": "magnetic ordering temperature, exchange couplings and magnons", "method": {"name": "r²SCAN+U+rVV10 (U = 1.7 eV on Mn) fit to collinear orders' energies, with a classical Monte Carlo", "program": "The DFT code and UppASD 6.0.2", "known_error": "On oxides and fluorides with a U it was mostly too low, and came within a quarter of the measured ordering temperature for 7 of 9 in our first test but only 1 of 11 in a second, where it gave 0.1 to 2 times the measured one, and it was far too high for a ferromagnetic iodide."}, "notes": ["These values belong to the calculated collinear order, which may well not be the real one, and another order would have others.", "The couplings are from the energies of collinear orders, with the relaxed crystal held. 11 runs were made, in cells of up to 36 atoms. The k-meshes have 12 to 24 points.", "The model leaves out anisotropy, which can hold a collinear order against a small gain.", "The Curie–Weiss temperature is much rougher than an ordering temperature, and can have the wrong sign where couplings compete.", "A coupling's neighbours are the number of such pairs that an atom of its first site has, on average.", "With the same couplings, quantum spins S would have mean-field and Curie–Weiss temperatures (S + 1)/S times as large as these classical ones.", "With a U the couplings and magnons may still be too strong. Classical spins order too low, which can hide that in the temperature.", "The remaining notes are on the crystal's structure and ground state.", "In our tests on five chlorides and bromides, the gap in r²SCAN with a U was up to 1.5 eV too narrow.", "r²SCAN+U+rVV10 can choose the wrong magnetic order, or give one to a crystal that really has none."], "caution": "The crystal's structure or ground state is in some doubt; see the notes after the results.", "structure": {"cell": {"a": 6.133, "b": 6.725, "c": 11.442}, "sites": [["Ca", "4e", 0, 0, 0.1781], ["Mn", "2c", 0, 0.5, 0], ["Cl", "4g", 0.2253, 0.1837, 0], ["Cl", "8h", 0.2383, 0.661, 0.1566]], "relaxed_in": "r²SCAN+U+rVV10 (U = 1.7 eV on Mn)", "starting_structure": "a guess, made by putting other elements into another crystal's structure, and relaxing or resizing it with learned potentials"}, "values": {"curie_temperature_K": null, "mean_field_temperature_K": null, "curie_weiss_temperature_K": 0.14, "model_keeps_the_order": false, "magnon_bandwidth_meV": null, "mean_spins_with_what_they_induce_μB": {"Mn": 5.0}, "chief_couplings": [{"pair": "Mn–Mn", "distance_Å": 6.13, "neighbours": 2, "J_meV": -0.02}, {"pair": "Mn–Mn", "distance_Å": 6.73, "neighbours": 2, "J_meV": -0.01}, {"pair": "Mn–Mn", "distance_Å": 7.31, "neighbours": 8, "J_meV": 0.02}, {"pair": "Mn–Mn", "distance_Å": 9.1, "neighbours": 2, "J_meV": -0.02}]}, "ground_state": {"method": "r²SCAN+U+rVV10", "program": "dft", "energy_above_hull_meV_per_atom": 16, "magnetic_order": "ferromagnetic", "kind_of_order_is_decided_in_this_method": false}, "notes_on_the_results": {"notes": ["They are fitted to E = −Σ J e·e over pairs of unit vectors, so a positive J favours parallel spins. There are 4 couplings, out to 9.1 Å, which take in those of longer bonds. The fit has no separate term for one bond within that reach, at 9.10 Å, so its coupling is either missing or taken in by others. The fit misses the energies by 0.00 meV per spin, where those energies span 0.13 meV per spin.", "All of one atom's couplings add up to: Mn +0.04 meV.", "Cooled in UppASD, the model ends in a spiral with a period of about 17 Å, 0.03 meV per spin below this order. That gain is 58.6% of the cooled state's energy. In that state the Mn–Mn pairs at 7.31 Å that are parallel in this order have a mean cosine of +0.42, and the Mn–Mn pairs at 9.10 Å that are parallel in this order have a mean cosine of −0.65.", "In a classical Monte Carlo (UppASD) the cooled state orders at 0.19 K, against 0.34 K in mean field. Since that state isn't the collinear order that was calculated, neither of its temperatures is given as a value.", "The remaining notes are on the crystal's structure and ground state.", "The crystal's relaxation began in space group P2_1/c with 18 atoms in the primitive cell, and ended within 0.03 Å of the higher symmetry of space group Pnnm.", "The magnetic order is undecided, since the lowest states are too close to rank with confidence.", "The gap depends on the order: in r²SCAN+U+rVV10 and on the same k-points, another state, with opposed spins and no net moment, has a gap that is 0.10 eV wider."]}, "run_times": {"this_property": ["r²SCAN+U+rVV10 single point, 11 runs (spin-polarised): from 10 s (18 atoms, 24 k-points) to 55 s (36 atoms, 16 k-points) on 16 vCPUs (Intel Xeon), summing to 4.0 min.", "UppASD, classical Heisenberg Monte Carlo temperature scan with the model's ground state (2 spins and 14 couplings per cell, supercells of some thousands of spins): 32 s on 16 vCPUs (AMD EPYC).", "Together these used 72 vCPU-minutes."]}}